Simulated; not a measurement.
{"formula": "RbBe2AlF8", "space_group": "R-3m", "property": "Bader charges", "method": {"name": "r²SCAN, with Bader's analysis of the density", "program": "our DFT code", "known_error": "In our tests on over 100 crystals, our DFT code's and VASP's mean charges of an element differed by 0.01 e in the median, and by about 0.3 e at most, in perchlorates, where our DFT code's match a calculation with all the electrons."}, "notes": ["A Bader charge is not an oxidation state: in a salt it's usually smaller, and in an alloy it also counts how the atoms share the space.", "Our own script averages the atoms' charges, and gives any maximum of the density on a bond between two like atoms of a non-metal or metalloid to those atoms.", "The remaining notes are on the crystal's structure and ground state.", "The gap of a halide in r²SCAN is typically 25 to 35% too narrow, by our tests."], "values": {"mean_charges_e": {"Rb": 0.94, "Be": 1.79, "Al": 2.66, "F": -0.9}, "mean_basin_volumes_Å3": {"Rb": 29.6, "Be": 1.3, "Al": 3.0, "F": 16.1}}, "structure": {"cell": {"a": 5.03, "c": 23.378}, "sites": [["Rb", "3a", 0, 0, 0], ["Be", "6c", 0, 0, 0.2365], ["Al", "3b", 0, 0, 0.5], ["F", "6c", 0, 0, 0.2999], ["F", "18h", 0.1667, 0.8333, 0.2118]], "relaxed_in": "r²SCAN", "starting_structure": "a calculated one from the Alexandria database"}, "ground_state": {"method": "r²SCAN", "program": "our DFT code", "energy_above_hull_meV_per_atom": 23, "magnetic_order": "none"}, "notes_on_the_results": {"notes": ["The basins leave out 4% of the cell, where the density is under 0.001 electrons per bohr³."]}, "run_times": {"this_property": ["Our DFT code, r²SCAN single point with Bader charges (12 atoms, 256 k-points): 15 s on 4 vCPUs (Intel Xeon)."]}}